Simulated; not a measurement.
{"formula": "Ca2InRhO6", "space_group": "P2_1/c", "property": "surface energy and band edges", "of": {"face": "(0 1 0)", "termination": "O, with O at 0.60 Å beneath it as cut"}, "method": {"name": "r²SCAN on a slab, with HSE06 for the band edges that are marked so", "program": "dft", "known_error": "Magnets with a gap are untested, and on ten faces of other crystals ionisation energies were on average 0.8 eV too low in r²SCAN and 0.4 eV off in HSE06, and up to 1.7 and 1.1 too low."}, "notes": ["The slab was started in the crystal's magnetic order, and no other was tried at the face.", "The band edges given are the crystal's own.", "The surface stress is rough: in our test on one face of a metal, it went from 0.8 to 1.9 N/m with the mesh and the thickness.", "The moments are sizes, for each element's outermost atoms, however deep those lie. Each is within a sphere whose radius is about 0.4 of its atom's shortest bond, so a change in that bond at the face changes the value by that alone.", "The cut isn't flat, but goes round some atoms.", "The cut breaks 18.8 Ca–O (2.33 to 2.79 Å) and 9.4 In–O (2.15 to 2.18 Å) bonds per nm², for the two new faces together.", "The slab's atoms weren't shaken in DFT, so any distortion that orders the orbitals at the face may have been missed. In our tests with a U on six faces whose ions have a choice of orbitals, shaking lowered two surface energies, by 12 and 23%.", "The slab is bare and stoichiometric. A learned potential (PET-OMat) chose its cut and starting positions, from which r²SCAN relaxed it, with its middle held. A reconstruction may have been missed.", "The remaining notes are on the crystal's structure and ground state.", "r²SCAN can choose the wrong magnetic order, or give one to a crystal that really has none."], "caution": "Some of these results are doubtful; see the notes after them.", "structure": {"cell": {"a": 5.442, "b": 5.697, "c": 9.481, "beta": 124.3}, "sites": [["Ca", "4e", 0.2639, 0.0602, 0.7498], ["In", "2a", 0, 0, 0], ["Rh", "2d", 0.5, 0, 0.5], ["O", "4e", 0.1531, 0.045, 0.2602], ["O", "4e", 0.2625, 0.6842, 0.0491], ["O", "4e", 0.3771, 0.2102, 0.0616]], "relaxed_in": "r²SCAN", "starting_structure": "a calculated one from the Alexandria database", "slab": {"atoms": 120, "thickness_A": 17.1, "surface_cell": {"a": 7.83, "b": 10.88, "gamma": 90.7}}}, "values": {"surface_energy_J_per_m2": 1.38, "ionisation_energy_eV": 5.53, "electron_affinity_eV": 5.4, "ionisation_energy_hse06_eV": 5.59, "electron_affinity_hse06_eV": 4.2, "work_function_eV": 5.46, "gap_at_face_eV": 0.0, "tensile_surface_stress_averaged_over_directions_N_per_m": 0.0, "outer_atoms_move_out_from_slab_middle_A": {"O": -0.17}, "moment_within_spheres_of_topmost_atoms_μB": {"Rh": 0.88}, "their_moment_within_spheres_in_the_crystal_μB": {"Rh": 0.9}}, "ground_state": {"method": "r²SCAN", "program": "dft", "energy_above_hull_meV_per_atom": 45, "magnetic_order": "antiferromagnetic"}, "notes_on_the_results": {"notes": ["The slab has next to no gap. That may be because its faces have states of their own, but also because its d or f electrons have filled other orbitals than in the crystal, so all its values are doubtful.", "HSE06 was run on a mesh that is coarse for a slab with no gap, so its band edges are less sure.", "HSE06 changes the step in potential across the face by 1.0 eV, far more than usual, so its band edges are less sure.", "The surface stress isn't converged with thickness: a thinner slab gives -0.4 N/m.", "Another cut of this face gives 1.31 J/m².", "The remaining notes are on the crystal's structure and ground state.", "Without a U, the gap in r²SCAN of a compound with moments on an open d shell can be several times too narrow.", "The ground state leaves out spin–orbit coupling, which is strong on Rh, and can change or remove the moments, and with them the order and any gap."]}, "run_times": {"this_property": ["The learned potential PET-OMat, first guess at the structure, which DFT may not use (40 atoms): 8 s on 4 vCPUs (AMD EPYC).", "The learned potential PET-OMat, screening and relaxations of candidate slabs, 5 runs: from 2.0 min (at most 96 atoms, 1 face) to 14 min (at most 200 atoms, 8 faces) on 16 vCPUs (AMD EPYC), summing to 26 min.", "r²SCAN relaxation in a fixed cell, 10 runs (spin-polarised, cell with vacuum): from 2.6 min (80 atoms, 9 k-points, 7 steps) to 20 min (120 atoms, 20 k-points, 6 steps) on 16 vCPUs (Intel Xeon), summing to 86 min.", "r²SCAN single point, 17 runs (spin-polarised): from 58 s (40 atoms, 72 k-points) to 43 min (120 atoms, 35 k-points, cell with vacuum) on 16 vCPUs (Intel Xeon), summing to 2.0 h.", "r²SCAN single point with band energies, 6 runs (spin-polarised): from 17 s (40 atoms, 16 k-points, bands at 1 k-point) to 29 min (120 atoms, 35 k-points, bands at 17 k-points, cell with vacuum) on 16 vCPUs, summing to 71 min.", "HSE06 single point with band energies (40 atoms, 16 k-points, bands at 2 k-points, spin-polarised): 66 s on 32 vCPUs (AMD EPYC).", "HSE06 single point, 4 runs (80 atoms, spin-polarised, cell with vacuum): from 22 min to 35 min (both of those: 6 k-points) on 16 vCPUs (Intel Xeon), summing to 1.9 h.", "Together these used 112 vCPU-hours.", "These runs were for 4 cuts of its faces together."]}}